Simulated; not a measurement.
{"formula": "TlYSi2O6", "space_group": "C2/c", "property": "refractive index and optical absorption", "method": {"name": "r²SCAN by independent particles, moved to HSE06's gap, without excitons, local fields, phonons or spin–orbit coupling", "program": "dft", "known_error": "In our tests on 54 crystals with direct gaps over 1.2 eV, it missed the refractive index measured below the gap by 3% on average, while Abbe numbers were about a quarter too high, and absorption near the edge was often only half the measured."}, "notes": ["If p, d or f levels of Tl form a band edge, spin–orbit coupling mixes them, which can shrink the spread between polarisations.", "The onsets share the error of HSE06's gap. In our tests on 56 compounds of Tl, Pb or Bi, HSE06 without spin–orbit coupling missed the measured gap by 0.5 eV on average, and was usually too wide.", "Coordinates of k are in the reciprocal axes of the conventional cell.", "The remaining notes are on the crystal's structure and ground state.", "The gap in r²SCAN is typically 20 to 30% too narrow, by our tests.", "With spin–orbit coupling a gap in r²SCAN is usually too narrow, so it needn't be nearer the real one than the gap without."], "caution": "Some of these results are doubtful; see the notes after them.", "values": {"refractive_index_at_long_wavelengths": 1.86, "electronic_permittivity": 3.45, "refractive_index_at_589_nm": 1.89, "refractive_index_at_589_nm_by_polarisation": {"at 26° from a": 1.86, "along b": 1.89, "at 38° from c": 1.92}, "birefringence_at_long_wavelengths": 0.054, "birefringence_at_589_nm": 0.06, "abbe_number": 37, "onset_of_direct_absorption_at_1_per_μm_eV": 5.5, "onset_above_band_gap_eV": 0.08, "onset_of_direct_absorption_at_10_per_μm_eV": 5.55, "direct_absorption_at_589_nm_per_μm": 0, "efficiency_of_an_ideal_solar_cell_0.5_μm_thick_by_direct_absorption_percent": 0.0}, "structure": {"cell": {"a": 10.272, "b": 9.957, "c": 5.426, "beta": 101.57}, "sites": [["Tl", "4e", 0, 0.1829, 0.25], ["Y", "4e", 0, 0.618, 0.25], ["Si", "8f", 0.2187, 0.0803, 0.7977], ["O", "8f", 0.121, 0.4376, 0.1354], ["O", "8f", 0.154, 0.2263, 0.7495], ["O", "8f", 0.1637, 0.0081, 0.035]], "relaxed_in": "r²SCAN", "starting_structure": "a calculated one from the Alexandria database"}, "ground_state": {"method": "r²SCAN", "program": "dft", "energy_above_hull_meV_per_atom": 48, "magnetic_order": "none"}, "notes_on_the_results": {"notes": ["Every transition is moved up by 0.74 eV, which makes the least direct gap 5.50 eV, as in HSE06. The band gap in HSE06 is 5.41 eV, and without phonons nothing is absorbed between the two.", "The transition across r²SCAN's least direct gap, at a point near k = (0.36, 0.03, −0.44), is allowed: its Kane energy 2|p|²/m is 2.05 eV, as a mean over polarisations.", "Some polarisation reaches 1 per μm at 5.50 eV, and at 5.59 eV all of them do, a spread of 0.09 eV. The first polarisation lies nearly perpendicular to the ab plane and the last along b, 90° apart.", "Up to 12 eV, the mean ε₂, smoothed by 0.1 eV, has peaks of 3.0 at 6.8 eV, 4.2 at 7.9 eV and 3.4 at 11.4 eV.", "Spin–orbit coupling, which is left out, narrows the least direct gap by 0.24 eV, and may move the onsets by as much."]}, "run_times": {"this_property": ["HSE06 single point with band energies (20 atoms, 24 k-points, bands at 8 k-points): 27 s on 16 vCPUs (Intel Xeon).", "r²SCAN single point with independent-particle optics (20 atoms, 75 k-points, 137 bands, k·p interpolation between the k-points): 1.9 min on 4 vCPUs (Intel Xeon).", "r²SCAN single point with independent-particle optics (20 atoms, 75 k-points, 1 k-point for the optics, 48 empty bands): 42 s on 4 vCPUs (Intel Xeon).", "Together these used 18 vCPU-minutes."]}}